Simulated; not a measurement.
{"formula": "GdVO3", "space_group": "Pnma", "property": "barrier to an ion's migration", "of": {"ion": "Gd", "charge": 3, "mechanism": "interstitial", "path": "the easiest"}, "method": {"name": "a search for hops in the learned potential PET-OMat, which gave no path to be calculated in r²SCAN+U (U = 1 eV on V)", "program": "UPET 0.3.1 and ASE 3.30", "known_error": "For insulators' own interstitials we have compared only four barriers with measurements, and plain r²SCAN was 0.2 to 0.4 eV too low for F in three fluorites, and 0.06 for Ag in AgBr; none of those tests was on a magnet."}, "notes": ["Within one search, any second potential only recalculates the energies, with no atom moved, and its figures aren't given here.", "The remaining notes are on the crystal's structure and ground state.", "In our tests on oxides, the gap in r²SCAN with a U missed measured ones by 0.5 eV on average, and was about as often too wide as too narrow.", "r²SCAN+U can choose the wrong magnetic order, or give one to a crystal that really has none."], "structure": {"cell": {"a": 5.701, "b": 7.59, "c": 5.331}, "sites": [["Gd", "4c", 0.0675, 0.25, 0.4822], ["V", "4a", 0, 0, 0], ["O", "4c", 0.4626, 0.25, 0.6054], ["O", "8d", 0.1918, 0.5531, 0.6988]], "relaxed_in": "r²SCAN+U (U = 1 eV on V)", "starting_structure": "a calculated one from the Materials Project"}, "values": {"barrier_eV": null}, "ground_state": {"method": "r²SCAN+U", "program": "dft", "energy_above_hull_meV_per_atom": 0, "magnetic_order": "ferrimagnetic"}, "notes_on_the_results": {"notes": ["No barrier is given, since in the learned potential PET-OMat the extra Gd takes a site of V and pushes that atom out, which would then move on in its place.", "The search ran in the learned potential PET-OMat, in a supercell of 80 atoms that repeats every 10.7 Å, with the crystal's lattice held. The interstitial and its saddles were then relaxed again in a cell of 320 atoms (15.6 Å), whose energies are given. The potential has no notion of charge.", "The interstitial can rest in several forms. The lowest turned up only along one of the paths, and is at (0.04, 0.02, 0.98), with 6 O at 2.13 to 2.33 Å and 1 V at 2.76 Å (1 atom of V has moved 2.5 Å). Form A, which is 0.62 eV higher, is at (0.21, 0.75, 0.37), with 6 O at 2.10 to 2.42 Å and 4 V at 2.77 to 3.06 Å.", "Energies are counted from the interstitial's lowest form. The lowest hops are one in which 2 atoms move together, by 3.93 and 1.78 Å, with its saddle at 2.13 eV; one of 4.71 Å, at 2.16 eV in the smaller cell; one in which 2 atoms move together, by 3.53 and 1.78 Å, at 2.19 eV; one in which 2 atoms move together, by 2.40 and 1.78 Å, at 2.76 eV. A saddle that is given only for the smaller cell couldn't be followed into the larger. Of 23 candidate hops, 9 were followed to a saddle, and 5 of those proved to be several hops in a row.", "As the potential relaxes them, without DFT, the hops that it followed to a saddle cross the crystal along b at 2.13 eV, which fails a check and may be far off. That figure doesn't count as a value. Halfway along, and roughly relaxed by the potential in the smaller cell, one hop whose saddle wasn't reached lies at 0.73 eV. The search broke down there, so that is no result. Its band had its highest image at 7.22 eV when given up, which is no result either. Every barrier, place, length and energy here, but the perfect crystal's, comes from structures that the learned potential relaxed and DFT didn't."]}, "run_times": {"this_property": ["The learned potential PET-OMat, relaxations and nudged elastic bands for an interstitial's hops, then single points of the smaller cell in MACE-MPA-0 (81 atoms, at least 9 paths, minima and saddles relaxed again with 321 atoms): 2.0 h on 16 vCPUs (AMD EPYC)."]}}